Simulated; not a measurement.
{"material": "amorphous Sb₂₆Ge₅Te₆₉", "nominal_atomic_percent": {"Ge": 5.0, "Sb": 26.0, "Te": 69.0}, "how_its_cells_were_made": "A learned potential (a NEP) cooled 6 melts of about 100 atoms (starting temperature 1200 K) at 0.7 to 6.3 K/ps, under 0.3 GPa, and another, PET-MAD, annealed them. VASP, in r²SCAN+rVV10 without spin, then relaxed each glass's atoms and volume at 0 K. The melts were cooled under a load, which was chosen to bring six trial glasses near their measured densities. So fast a quench leaves more disorder than a real glass has, and the composition may really crystallise or unmix.", "remarks": ["Some of these results are doubtful; see the notes after them."], "cell": "Number 4 of 5. One cell's values scatter about the glass's.", "atoms_in_the_cell": {"Ge": 5, "Sb": 26, "Te": 69}, "structure": {"method": "A learned potential's quench, last relaxed in r²SCAN+rVV10 by our DFT code.", "cubic_cell_side_angstrom": 15.185, "positions_angstrom": {"Ge": [[11.67, 15.18, 11.87], [8.38, 9.91, 9.67], [13.39, 8.41, 2.16], [8.87, 2.1, 8.63], [9.79, 5.35, 4.26]], "Sb": [[4.31, 6.18, 8.47], [3.51, 1.55, 5.39], [3.66, 1.77, 11.47], [0.39, 11.43, 14.44], [3.88, 9.34, 15.03], [14.94, 1.65, 13.09], [11.07, 3.6, 11.46], [6.51, 2.97, 2.95], [1.01, 8.69, 7.93], [14.58, 3.04, 3.22], [5.41, 12.03, 10.17], [11.96, 11.46, 12.04], [6.35, 2.81, 7.83], [7.06, 2.92, 13.58], [7.29, 6.71, 0.45], [4.79, 10.25, 6.81], [8.01, 14.26, 13.72], [10.99, 6.59, 14.45], [13.51, 12.83, 8.49], [0.01, 10.11, 5.51], [12.34, 13.64, 4.17], [6.9, 10.21, 3.34], [11.89, 9.06, 8.59], [10.22, 11.66, 1.75], [3.81, 5.9, 12.65], [0.06, 6.49, 14.3]], "Te": [[8.85, 1.49, 11.22], [14.14, 10.12, 9.98], [3.91, 3.84, 3.62], [7.51, 8.93, 5.88], [1.4, 3.65, 14.22], [9.54, 9.02, 14.48], [5.65, 4.4, 11.17], [2.46, 11.02, 8.65], [10.14, 8.78, 2.12], [9.36, 12.8, 4.14], [6.09, 0.35, 1.98], [10.89, 12.66, 9.66], [12.16, 0.07, 6.98], [7.99, 11.88, 11.36], [9.7, 5.16, 1.51], [1.97, 14.6, 11.64], [6.87, 5.14, 6.22], [13.19, 5.84, 11.54], [5.56, 4.4, 0.42], [4.85, 11.92, 13.8], [1.13, 0.49, 9.15], [13.03, 11.83, 2.01], [8.37, 6.13, 8.35], [10.77, 13.47, 13.91], [4.53, 11.47, 4.13], [12.13, 2.1, 13.77], [5.45, 0.27, 9.81], [13.72, 5.68, 1.35], [4.94, 0.95, 13.83], [13.94, 13.47, 12.01], [0.15, 14.08, 4.0], [9.16, 10.75, 7.27], [3.17, 7.55, 6.23], [14.86, 3.78, 10.67], [2.09, 9.78, 12.85], [2.34, 6.85, 0.86], [9.07, 5.35, 12.8], [13.2, 6.56, 8.12], [3.45, 14.52, 7.96], [10.63, 7.84, 5.09], [13.68, 9.02, 14.72], [0.9, 5.11, 4.53], [1.84, 11.14, 1.69], [2.06, 1.93, 1.58], [10.39, 1.95, 3.86], [6.93, 12.39, 0.41], [13.34, 7.16, 5.3], [5.84, 9.16, 9.6], [9.42, 15.05, 7.36], [1.32, 12.6, 6.26], [6.37, 1.14, 5.55], [12.69, 11.16, 6.19], [6.12, 12.76, 7.53], [0.17, 0.08, 0.42], [0.6, 4.34, 7.19], [10.44, 4.24, 8.3], [5.68, 7.97, 13.21], [8.65, 1.21, 0.32], [2.28, 6.86, 10.39], [3.18, 3.6, 7.95], [10.09, 8.18, 10.68], [1.1, 8.61, 2.79], [2.57, 13.57, 14.74], [12.98, 2.01, 9.48], [12.2, 0.66, 2.25], [12.12, 4.01, 4.78], [0.05, 1.27, 5.49], [3.46, 14.93, 3.13], [5.73, 7.66, 2.68]]}}, "density": {"method": "The volume that VASP's r²SCAN+rVV10 gave after the learned potential's quench.", "known_error": "It was about 4% under the measured density in 32 chalcogenide glasses and films.", "g_per_cm3": 5.85}, "thermal_conductivity": {"method": "Calculated by the harmonic theory of Allen and Feldman, in r²SCAN+rVV10 without spin, by our plane-wave PAW DFT code. That relaxed the cell's atoms again at its volume, to 0.003 eV/Å, and found its force constants by perturbation theory, at 300 eV and Γ. They were interpolated to 4×4×4 wavevectors, with the long-ranged forces of the Born charges. A mode's diffusivity sums its couplings to the others by the heat flux, and we gave that sum's delta function a Gaussian's standard deviation of 0.27 meV, which is four spacings of the lower half of the modes. The modes have Bose–Einstein statistics, and the structure is frozen at every temperature. Anharmonicity, the long free paths of sound waves, any electrons' heat and a film's interfaces are left out.", "known_error": "It usually reads low, and it failed its check on changes. For about 35 chalcogenide glasses and films at room temperature, it gave a median of about 0.75 of the measured value, and 0.6 to 1.15 for eight in ten. Most bulk selenides read about 0.7, as did Ge₂Sb₂Te₅, the best-measured film, while one laboratory's films and two Te-rich glasses mostly read high. It followed the changes among bulk Ge–Ga–Se glasses, but among like tellurides it did worse than assuming none. Other temperatures are unchecked, and many such glasses soften or crystallise below 600 K.", "at_300_k_w_per_m_k": 0.159, "along_x_y_and_z_at_300_k_w_per_m_k": [0.155, 0.167, 0.153], "by_temperature_w_per_m_k": {"100 K": 0.149, "150 K": 0.155, "200 K": 0.157, "250 K": 0.158, "300 K": 0.159, "400 K": 0.159, "500 K": 0.16, "600 K": 0.16}}, "dielectric_response": {"method": "Perturbation theory in r²SCAN+rVV10 by our DFT code, on one shifted k-point, with the ions' part from the harmonic modes at Γ. One soft mode can dominate that part in a cell.", "known_error": "These weren't checked against measurements, and defect levels in a quenched cell's gap can inflate them. In 99 chalcogenide cells the electronic constant was a median 6% above that of a method in VASP, and the static one 9%. In this cell, the program warned that the k-points may be too few for this response.", "electronic_dielectric_constant": 23.0, "static_dielectric_constant": 58.5, "mean_born_charges_e": {"Ge": 2.35, "Sb": 3.66, "Te": -1.55}}, "notes_on_the_results": {"remarks": ["4 of the 6 melts showed Bragg peaks at first, and ended amorphous only when cooled again, faster.", "1 of the 6 melts ended with crystallites or stacked layers, and is left out."]}, "run_times": ["r²SCAN+rVV10 relaxation, perturbation theory with a field and Allen–Feldman sums in our DFT code (100 atoms): 3,519 s on 16 vCPUs (AMD EPYC)."]}